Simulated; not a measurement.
{"formula": "Rb2SrGeCl6", "space_group": "P2_1/c", "property": "electric field gradients and quadrupole couplings", "method": {"name": "r²SCAN+rVV10", "program": "dft", "known_error": "In our tests on 74 crystals, 83 quadrupole couplings of various elements lay typically 10% from the measured ones, and within 25% four times in five, though small ones can be far off."}, "notes": ["The gradients are for atoms at rest. Vzz is the tensor's principal value of largest size. A coupling is the size of eQVzz/h, for the isotope's tabulated quadrupole moment Q (Stone, IAEA, INDC(NDS)-0833, 2021). A site's number counts its element's sites in the structure's order.", "The remaining notes are on the crystal's structure and ground state.", "The gap of a halide in r²SCAN+rVV10 is typically 25 to 35% too narrow, by our tests."], "structure": {"cell": {"a": 7.348, "b": 7.714, "c": 12.904, "beta": 124.21}, "sites": [["Rb", "4e", 0.2731, 0.0687, 0.7512], ["Sr", "2a", 0, 0, 0], ["Ge", "2d", 0.5, 0, 0.5], ["Cl", "4e", 0.173, 0.0176, 0.2598], ["Cl", "4e", 0.247, 0.6902, 0.0434], ["Cl", "4e", 0.3601, 0.208, 0.0451]], "relaxed_in": "r²SCAN+rVV10", "starting_structure": "a calculated one from the Alexandria database"}, "values": {"sites": {"Rb": {"Vzz_1e21_V_per_m2": -1.62, "asymmetry": 0.33, "isotope": "87Rb", "quadrupole_coupling_size_MHz": 5.24, "highest_NQR_line_MHz": 2.67}, "Sr": {"Vzz_1e21_V_per_m2": 0.58, "asymmetry": 0.48, "isotope": "87Sr", "quadrupole_coupling_size_MHz": 4.3, "highest_NQR_line_MHz": 0.703}, "Ge": {"Vzz_1e21_V_per_m2": 0.51, "asymmetry": 0.37, "isotope": "73Ge", "quadrupole_coupling_size_MHz": 2.43, "highest_NQR_line_MHz": 0.4}, "Cl1": {"Vzz_1e21_V_per_m2": 7.11, "asymmetry": 0.15, "Vzz_axis": "towards a neighbouring Ge", "isotope": "35Cl", "quadrupole_coupling_size_MHz": 14.0, "highest_NQR_line_MHz": 7.05}, "Cl2": {"Vzz_1e21_V_per_m2": 6.88, "asymmetry": 0.08, "Vzz_axis": "towards a neighbouring Ge", "isotope": "35Cl", "quadrupole_coupling_size_MHz": 13.6, "highest_NQR_line_MHz": 6.81}, "Cl3": {"Vzz_1e21_V_per_m2": 7.03, "asymmetry": 0.13, "Vzz_axis": "towards a neighbouring Ge", "isotope": "35Cl", "quadrupole_coupling_size_MHz": 13.9, "highest_NQR_line_MHz": 6.96}}}, "ground_state": {"method": "r²SCAN+rVV10", "program": "dft", "energy_above_hull_meV_per_atom": 56, "magnetic_order": "none"}, "notes_on_the_results": {"notes": ["By Löwdin's projections, Cl1's p orbital along the axis of Vzz holds 1.74 electrons, and the two across it 1.91 each on average; Cl2's p orbital along the axis of Vzz holds 1.74 electrons, and the two across it 1.91 each on average; Cl3's p orbital along the axis of Vzz holds 1.74 electrons, and the two across it 1.91 each on average. These counts move charge from anions to cations, so they compare only between sites with like neighbours, and to about 0.03 electron. In our tests an imbalance of under 0.2 electron followed the gradient poorly."]}, "run_times": {"this_property": ["r²SCAN+rVV10 single point with electric field gradients (20 atoms, 72 k-points): 19 s on 16 vCPUs (Intel Xeon).", "r²SCAN+rVV10 single point (20 atoms, 72 k-points): 11 s on 16 vCPUs (AMD EPYC).", "Together these used 8.0 vCPU-minutes."]}}